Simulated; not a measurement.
{"formula": "Y6AgGa2", "space_group": "Immm", "property": "plasma frequency and Fermi velocity", "method": {"name": "r²SCAN", "program": "The DFT code and BoltzTraP2 26.3.1", "known_error": "In our tests on 28 metals, its plasma frequencies missed the measured ones by 13% in the median and were mostly too high, most of all in the magnets Fe and FeSn, at 1.7 and 2.6 times the measured."}, "notes": ["BoltzTraP2 interpolated the bands from 216 irreducible k-points. The sums over the Fermi surface are at 300 K, without spin–orbit coupling. The plasma frequency is Drude's, unscreened. All electrons are taken to have one mean free path λ, which isn't calculated. Correlations that make electrons heavier are left out."], "structure": {"cell": {"a": 9.648, "b": 9.7, "c": 10.427}, "sites": [["Y", "8l", 0, 0.299, 0.3236], ["Y", "8m", 0.1948, 0, 0.2477], ["Y", "8n", 0.1795, 0.2743, 0], ["Ag", "2a", 0, 0, 0], ["Ag", "2c", 0.5, 0.5, 0], ["Ga", "4e", 0.3546, 0, 0], ["Ga", "4j", 0.5, 0, 0.3798]], "relaxed_in": "r²SCAN", "starting_structure": "a calculated one from the Alexandria database"}, "values": {"plasma_frequency_eV": 1.28, "rms_fermi_velocity_1e5_m_per_s": 1.75, "resistivity_times_mean_free_path_1e-16_ohm_m2": 59.0, "lowest_plasma_frequency_eV": 1.01, "highest_plasma_frequency_eV": 1.67, "resistivity_times_mean_free_path_along_best_axis_1e-16_ohm_m2": 40.7, "resistivity_times_mean_free_path_along_worst_axis_1e-16_ohm_m2": 82.4}, "ground_state": {"method": "r²SCAN", "program": "dft", "energy_above_hull_meV_per_atom": 22, "magnetic_order": "none"}, "notes_on_the_results": {"notes": ["The plasma frequency is 1.67 eV along c, 1.08 along a and 1.01 along b, with a root mean square of 1.28. On their own k-mesh, these sums have 0.56 states per eV and atom at the Fermi level.", "The resistivity times λ is 40.7 × 10⁻¹⁶ Ω m² along c, 70.7 along a and 82.4 along b, with a harmonic mean of 59.0."]}, "run_times": {"this_property": ["r²SCAN single point with band energies, 5 runs (18 atoms, 96 k-points): from 15 s (bands at 38 k-points) to 73 s (bands at 320 k-points) on 16 vCPUs (AMD EPYC), summing to 3.5 min.", "BoltzTraP2, band interpolation and Boltzmann transport, 3 runs (18 atoms, 11 bands): from 3 s (38 irreducible k-points) to 4 s (216 irreducible k-points) on 4 vCPUs (AMD EPYC), summing to 10 s.", "Together these used 56 vCPU-minutes."]}}